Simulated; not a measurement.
{"series": "CH2C(CH2)NC(CH2)N* → CH2C(CH2)N* + CH2CN*, on the clean faces of conductors", "what_changes": "the face", "about": "These values are gathered from the members' own records, and the series may have further members that aren't given here. A pair of members is compared in the methods that have both. The methods disagree on it if two put it in opposite orders, each by more than any stated margin, and it's otherwise too close to tell if one is within that margin. Signs are counted likewise. A percentage is null where the mean size is within the margin. Agreement between methods doesn't show that they're right.", "quantities": [{"quantity": "the reaction's energy, in eV", "methods_and_checks": ["Plane-wave PAW DFT. rev-vdW-DF2 made the structures and vibrations, from starts that learned potentials proposed, and r²SCAN+rVV10, optB88-vdW and RPBE are single points on those structures. optB88-vdW is close kin to rev-vdW-DF2, so their agreement shows little, and RPBE has no dispersion, so it binds large fragments too weakly. A star marks what is adsorbed. Each fragment is alone in its cell on a clean face, where a film that grows is crowded and rough. Energies are electronic, with no zero-point energy unless they say so. Against 9 binding energies of H, O and small molecules on Ru, Rh and Ir, derived from measurements, the mean absolute error was 0.33 eV (29% of the mean size) in rev-vdW-DF2, 0.49 (43%) in r²SCAN+rVV10, 0.33 (29%) in optB88-vdW and 0.29 (25%) in RPBE. In rev-vdW-DF2, all of them were too strong. RPBE's error is mostly that of NH₃ and two alkanes, which it binds too weakly or not at all. In rev-vdW-DF2, 7 differences between them of over 0.2 eV (0.61 on average) were 25% off, and 100% had the right sign. So rev-vdW-DF2 missed our pass mark (0.2 eV and 25%, with differences under 50% off and 85% right in sign). Trends between faces are barely tested. No measured case had a halogen, a precursor or a large ligand, or was on Mo or a compound."], "members": [{"member": "NiSi(010)", "note": "CH2C(CH2)NC(CH2)N* moves an atom of the slab by 1.45 Å, so it doesn't simply lie on the face as that was cut.", "rev-vdW-DF2": -0.34, "r²SCAN+rVV10": -0.49, "optB88-vdW": -0.29, "RPBE": -0.25}, {"member": "δ-Ni₂Si(100)", "rev-vdW-DF2": -0.51, "r²SCAN+rVV10": -0.62, "optB88-vdW": -0.5, "RPBE": -0.77}], "agreement": {"margin": 0.05, "all methods but RPBE": {"on_each_member's_sign": {"agree": 2, "disagree": 0}, "on_each_pair's_order": {"agree": 1, "disagree": 0}}, "all methods": {"on_each_member's_sign": {"agree": 2, "disagree": 0}, "on_each_pair's_order": {"agree": 1, "disagree": 0}}, "r²SCAN+rVV10 against rev-vdW-DF2": {"on_each_member's_sign": {"agree": 2, "disagree": 0}, "on_each_pair's_order": {"agree": 1, "disagree": 0}, "mean_difference": -0.13, "mean_absolute_difference_as_percent_of_the_mean_size": 30.6, "mean_absolute_difference_in_changes_between_members_as_percent_of_their_mean_size": 23.5}, "optB88-vdW against rev-vdW-DF2": {"on_each_member's_sign": {"agree": 2, "disagree": 0}, "on_each_pair's_order": {"agree": 1, "disagree": 0}, "mean_difference": 0.03, "mean_absolute_difference_as_percent_of_the_mean_size": 7.1, "mean_absolute_difference_in_changes_between_members_as_percent_of_their_mean_size": 23.5}, "RPBE against rev-vdW-DF2": {"on_each_member's_sign": {"agree": 2, "disagree": 0}, "on_each_pair's_order": {"agree": 1, "disagree": 0}, "mean_difference": -0.085, "mean_absolute_difference_as_percent_of_the_mean_size": 41.2, "mean_absolute_difference_in_changes_between_members_as_percent_of_their_mean_size": 205.9}}}, {"quantity": "the barrier, as the rise from the reactants to the highest of them, the top and the products, in eV", "methods_and_checks": ["Plane-wave PAW DFT. rev-vdW-DF2 made the structures and vibrations, from starts that learned potentials proposed, and r²SCAN+rVV10, optB88-vdW and RPBE are single points on those structures. optB88-vdW is close kin to rev-vdW-DF2, so their agreement shows little, and RPBE has no dispersion, so it binds large fragments too weakly. A star marks what is adsorbed. Each fragment is alone in its cell on a clean face, where a film that grows is crowded and rough. Energies are electronic, with no zero-point energy unless they say so. Against 15 barriers of small molecules on Ru, Rh, Ir and NiAl, derived from measurements (three are those of functionals that match molecular beams, one of them RPBE), the mean absolute error was 0.41 eV (46% of the mean size) in rev-vdW-DF2, 0.50 (55%) in r²SCAN+rVV10, 0.35 (39%) in optB88-vdW and 0.16 (18%) in RPBE. On average rev-vdW-DF2 put the 7 from the gas 0.56 eV (77%) too low, the 5 splittings on the surface 0.29 eV (31%) too low and the 3 recombinations 0.28 eV (22%) too high. In rev-vdW-DF2, 29 differences between them of over 0.2 eV (0.87 on average) were 58% off, and 86% had the right sign. So rev-vdW-DF2 missed our pass mark (0.2 eV and 25%, with differences under 50% off and 85% right in sign). RPBE met it. Trends between faces are barely tested. No measured case had a halogen, a precursor or a large ligand, or was on Mo or a silicide."], "members": [{"member": "NiSi(010)", "note": "CH2C(CH2)NC(CH2)N* moves an atom of the slab by 1.45 Å, so it doesn't simply lie on the face as that was cut. ", "rev-vdW-DF2": 0.69, "r²SCAN+rVV10": 0.55, "optB88-vdW": 0.7, "RPBE": 0.77}, {"member": "δ-Ni₂Si(100)", "rev-vdW-DF2": 1.05, "r²SCAN+rVV10": 1.03, "optB88-vdW": 1.05, "RPBE": 0.96}], "agreement": {"margin": 0.05, "all methods but RPBE": {"on_each_member's_sign": {"agree": 2, "disagree": 0}, "on_each_pair's_order": {"agree": 1, "disagree": 0}}, "all methods": {"on_each_member's_sign": {"agree": 2, "disagree": 0}, "on_each_pair's_order": {"agree": 1, "disagree": 0}}, "r²SCAN+rVV10 against rev-vdW-DF2": {"on_each_member's_sign": {"agree": 2, "disagree": 0}, "on_each_pair's_order": {"agree": 1, "disagree": 0}, "mean_difference": -0.08, "mean_absolute_difference_as_percent_of_the_mean_size": 9.2, "mean_absolute_difference_in_changes_between_members_as_percent_of_their_mean_size": 33.3}, "optB88-vdW against rev-vdW-DF2": {"on_each_member's_sign": {"agree": 2, "disagree": 0}, "on_each_pair's_order": {"agree": 1, "disagree": 0}, "mean_difference": 0.005, "mean_absolute_difference_as_percent_of_the_mean_size": 0.6, "mean_absolute_difference_in_changes_between_members_as_percent_of_their_mean_size": 2.8}, "RPBE against rev-vdW-DF2": {"on_each_member's_sign": {"agree": 2, "disagree": 0}, "on_each_pair's_order": {"agree": 1, "disagree": 0}, "mean_difference": -0.005, "mean_absolute_difference_as_percent_of_the_mean_size": 9.8, "mean_absolute_difference_in_changes_between_members_as_percent_of_their_mean_size": 47.2}}}]}